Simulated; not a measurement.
{"formula": "RuAu3Zn6", "space_group": "P2_1/m", "property": "plasma frequency and Fermi velocity", "method": {"name": "r²SCAN", "program": "The DFT code and BoltzTraP2 26.3.1", "known_error": "In our tests on 28 metals, its plasma frequencies missed the measured ones by 13% in the median and were mostly too high, most of all in the magnets Fe and FeSn, at 1.7 and 2.6 times the measured."}, "notes": ["BoltzTraP2 interpolated the bands from 4004 irreducible k-points. The sums over the Fermi surface are at 300 K, without spin–orbit coupling. The plasma frequency is Drude's, unscreened. All electrons are taken to have one mean free path λ, which isn't calculated. Correlations that make electrons heavier are left out."], "structure": {"cell": {"a": 7.4, "b": 4.387, "c": 9.775, "beta": 110.4}, "sites": [["Ru", "2e", 0.1847, 0.25, 0.1214], ["Au", "2e", 0.3861, 0.25, 0.9141], ["Au", "2e", 0.7686, 0.25, 0.5239], ["Au", "2e", 0.9823, 0.25, 0.3249], ["Zn", "2e", 0.1979, 0.25, 0.6263], ["Zn", "2e", 0.3846, 0.25, 0.4102], ["Zn", "2e", 0.5691, 0.25, 0.2246], ["Zn", "2e", 0.6211, 0.25, 0.7495], ["Zn", "2e", 0.8051, 0.25, 0.0314], ["Zn", "2e", 0.9953, 0.25, 0.8359]], "relaxed_in": "r²SCAN", "starting_structure": "a calculated one from the Alexandria database"}, "values": {"plasma_frequency_eV": 4.35, "rms_fermi_velocity_1e5_m_per_s": 5.96, "resistivity_times_mean_free_path_1e-16_ohm_m2": 16.8, "lowest_plasma_frequency_eV": 3.11, "highest_plasma_frequency_eV": 5.97, "resistivity_times_mean_free_path_along_best_axis_1e-16_ohm_m2": 9.61, "resistivity_times_mean_free_path_along_worst_axis_1e-16_ohm_m2": 29.1}, "ground_state": {"method": "r²SCAN", "program": "dft", "energy_above_hull_meV_per_atom": 37, "magnetic_order": "none"}, "notes_on_the_results": {"notes": ["The plasma frequency is 5.97 eV along b, 3.37 at 19° from [101] and 3.11 at 2° from [10−1], with a root mean square of 4.35. On their own k-mesh, these sums have 0.30 states per eV and atom at the Fermi level.", "The resistivity times λ is 9.61 × 10⁻¹⁶ Ω m² along b, 24.9 at 9° from [101] and 29.1 at 8° from [10−1], with a harmonic mean of 16.8."]}, "run_times": {"this_property": ["r²SCAN single point with band energies, 13 runs (20 atoms, 144 k-points): from 30 s (bands at 77 k-points) to 2.5 min (bands at 1,001 k-points) on 16 vCPUs, summing to 19 min.", "BoltzTraP2, band interpolation and Boltzmann transport, 4 runs (20 atoms): from 5 s (9 bands, 77 irreducible k-points) to 13 s (9 bands, 1,420 irreducible k-points) on 4 vCPUs (AMD EPYC), summing to 31 s.", "BoltzTraP2, band interpolation and Boltzmann transport (20 atoms, 10 bands, 4,004 irreducible k-points): 41 s on 32 vCPUs (AMD EPYC).", "Together these used 5.6 vCPU-hours."]}}